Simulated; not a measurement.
{"formula": "NaCo(HCO2)3", "space_group": "C2", "property": "electric field gradients and quadrupole couplings", "method": {"name": "r²SCAN+U (U = 2.3 eV on Co)", "program": "dft", "known_error": "In our tests on 74 crystals, none a known magnet or with a U, 83 quadrupole couplings lay typically 10% from the measured ones, but small ones can be far off, and in four salts with nearly degenerate d orbitals Fe's Mössbauer splittings were mostly 1.6 to 3 times too large."}, "notes": ["The gradients are for atoms at rest. Vzz is the tensor's principal value of largest size. A coupling is the size of eQVzz/h, for the isotope's tabulated quadrupole moment Q (Stone, IAEA, INDC(NDS)-0833, 2021). A site's number counts its element's sites in the structure's order.", "The gradients are those of the magnetic state, whose order, uneven filling of the orbitals or slight distortion can give a site a gradient or an asymmetry that the structure's symmetry forbids. Where it makes a site's atoms differ, the largest is given. An NQR line leaves out the hyperfine field of that order, which would split it.", "Our tests had no ²H. Where water or a CH₃, NH₃ or NH₄ group turns, a measured coupling is an average, and can be far smaller.", "The remaining notes are on the crystal's structure and ground state.", "In our tests on oxides, the gap in r²SCAN with a U missed measured ones by 0.5 eV on average, and was about as often too wide as too narrow.", "r²SCAN+U can choose the wrong magnetic order, or give one to a crystal that really has none."], "caution": "Some of these results are doubtful; see the notes after them.", "structure": {"cell": {"a": 12.611, "b": 8.987, "c": 8.843, "beta": 133.48}, "sites": [["Na", "4c", 0.0889, 0, 0.237], ["Co", "4c", 0.0958, 0.3188, 0.4367], ["H", "2a", 0, 0.4486, 0], ["H", "2b", 0, 0.9117, 0.5], ["H", "4c", 0.0088, 0.6587, 0.7693], ["H", "4c", 0.2127, 0.4022, 0.9903], ["C", "2a", 0, 0.3255, 0], ["C", "2b", 0, 0.0348, 0.5], ["C", "4c", 0.1116, 0.6518, 0.3578], ["C", "4c", 0.2303, 0.4015, 0.8837], ["O", "4c", 0.0374, 0.2601, 0.156], ["O", "4c", 0.0538, 0.0964, 0.4388], ["O", "4c", 0.1186, 0.3649, 0.696], ["O", "4c", 0.1485, 0.9346, 0.0477], ["O", "4c", 0.1661, 0.532, 0.4569], ["O", "4c", 0.1811, 0.7665, 0.3892]], "relaxed_in": "r²SCAN+U (U = 2.3 eV on Co)", "starting_structure": "a calculated one from the Alexandria database"}, "values": {"sites": {"Na": {"Vzz_1e21_V_per_m2": 0.69, "asymmetry": 0.56, "Vzz_axis": "at 71° to its shortest bond (to O)", "isotope": "23Na", "quadrupole_coupling_size_MHz": 1.73, "highest_NQR_line_MHz": 0.911}, "Co": {"Vzz_1e21_V_per_m2": 9.5, "asymmetry": 0.45, "isotope": "59Co", "quadrupole_coupling_size_MHz": 96.5, "highest_NQR_line_MHz": 20.2}, "H1": {"Vzz_1e21_V_per_m2": 2.52, "asymmetry": 0.04, "isotope": "2H", "quadrupole_coupling_size_MHz": 0.174, "highest_NQR_line_MHz": 0.133}, "H2": {"Vzz_1e21_V_per_m2": 2.54, "asymmetry": 0.04, "isotope": "2H", "quadrupole_coupling_size_MHz": 0.175, "highest_NQR_line_MHz": 0.133}, "H3": {"Vzz_1e21_V_per_m2": 2.52, "asymmetry": 0.04, "isotope": "2H", "quadrupole_coupling_size_MHz": 0.174, "highest_NQR_line_MHz": 0.132}, "H4": {"Vzz_1e21_V_per_m2": 2.54, "asymmetry": 0.04, "isotope": "2H", "quadrupole_coupling_size_MHz": 0.175, "highest_NQR_line_MHz": 0.133}, "C1": {"Vzz_1e21_V_per_m2": 3.81, "asymmetry": 0.38}, "C2": {"Vzz_1e21_V_per_m2": 3.95, "asymmetry": 0.44}, "C3": {"Vzz_1e21_V_per_m2": 3.82, "asymmetry": 0.42}, "C4": {"Vzz_1e21_V_per_m2": 3.87, "asymmetry": 0.49}, "O1": {"Vzz_1e21_V_per_m2": -12.1, "asymmetry": 0.67, "isotope": "17O", "quadrupole_coupling_size_MHz": 7.46, "highest_NQR_line_MHz": 2.09}, "O2": {"Vzz_1e21_V_per_m2": -12.1, "asymmetry": 0.61, "isotope": "17O", "quadrupole_coupling_size_MHz": 7.49, "highest_NQR_line_MHz": 2.11}, "O3": {"Vzz_1e21_V_per_m2": 10.0, "asymmetry": 0.84, "isotope": "17O", "quadrupole_coupling_size_MHz": 6.22, "highest_NQR_line_MHz": 1.69}, "O4": {"Vzz_1e21_V_per_m2": -14.1, "asymmetry": 0.25, "isotope": "17O", "quadrupole_coupling_size_MHz": 8.73, "highest_NQR_line_MHz": 2.59}, "O5": {"Vzz_1e21_V_per_m2": -12.2, "asymmetry": 0.66, "isotope": "17O", "quadrupole_coupling_size_MHz": 7.57, "highest_NQR_line_MHz": 2.12}, "O6": {"Vzz_1e21_V_per_m2": -12.5, "asymmetry": 0.61, "isotope": "17O", "quadrupole_coupling_size_MHz": 7.73, "highest_NQR_line_MHz": 2.18}}}, "ground_state": {"method": "r²SCAN+U", "program": "dft", "energy_above_hull_meV_per_atom": 120, "magnetic_order": "antiferromagnetic"}, "notes_on_the_results": {"notes": ["Where the asymmetry is near 1, Vzz's sign and axis say little.", "The remaining notes are on the crystal's structure and ground state.", "The lowest calculated mixture of competing phases rests on the fitted energy of Co, with which that metal's compounds are usually off by 0.1 eV for each of its atoms, and seldom by over 0.3. Alloys and other metal-rich compounds of Co are left out in r²SCAN+U, and one of them might lower the mixture.", "The electrons with a U may settle in several states, and this is the lowest that a search found in this cell."]}, "run_times": {"this_property": ["r²SCAN+U single point with electric field gradients (56 atoms, 54 k-points, spin-polarised): 3.1 min on 16 vCPUs (Intel Xeon)."]}}